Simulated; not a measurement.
{"formula": "CuSCN", "space_group": "R3m", "property": "electric field gradients and quadrupole couplings", "method": {"name": "r²SCAN", "program": "dft", "known_error": "In our tests on 74 crystals, 83 quadrupole couplings of various elements lay typically 10% from the measured ones, and within 25% four times in five, though small ones can be far off."}, "notes": ["The gradients are for atoms at rest. Vzz is the tensor's principal value of largest size. A coupling is the size of eQVzz/h, for the isotope's tabulated quadrupole moment Q (Stone, IAEA, INDC(NDS)-0833, 2021).", "The remaining notes are on the crystal's structure and ground state.", "r²SCAN puts Cu's and Ag's filled d levels too high, so such a compound's gap is typically 0.6 to 1.1 eV too narrow, and can close."], "values": {"sites": {"Cu": {"Vzz_1e21_V_per_m2": -2.92, "asymmetry": 0.0, "Vzz_axis": "along c (towards a neighbouring N)", "isotope": "63Cu", "quadrupole_coupling_size_MHz": 15.6, "highest_NQR_line_MHz": 7.78}, "C": {"Vzz_1e21_V_per_m2": -2.53, "asymmetry": 0.0}, "N": {"Vzz_1e21_V_per_m2": -3.56, "asymmetry": 0.0, "isotope": "14N", "quadrupole_coupling_size_MHz": 1.76, "highest_NQR_line_MHz": 1.32}, "S": {"Vzz_1e21_V_per_m2": 21.4, "asymmetry": 0.0, "isotope": "33S", "quadrupole_coupling_size_MHz": 36.0, "highest_NQR_line_MHz": 18.0}}}, "structure": {"cell": {"a": 3.788, "c": 16.378}, "sites": [["Cu", "3a", 0, 0, 0], ["C", "3a", 0, 0, 0.1861], ["N", "3a", 0, 0, 0.115], ["S", "3a", 0, 0, 0.2876]], "relaxed_in": "r²SCAN", "starting_structure": "a calculated one from the Materials Project"}, "ground_state": {"method": "r²SCAN", "program": "dft", "energy_above_hull_meV_per_atom": 286, "magnetic_order": "none"}, "notes_on_the_results": {"notes": ["By Löwdin's projections, Cu's d orbitals hold 9.76 electrons, and dxy + dx²−y² − (dxz + dyz)/2 − dz² is +0.07, with z along the axis of Vzz. These counts move charge from anions to cations, so they compare only between sites with like neighbours, and to about 0.03 electron. A positive imbalance makes Vzz more positive, but uneven p orbitals, which aren't counted, often outweigh it."]}, "run_times": {"this_property": ["r²SCAN single point with electric field gradients (4 atoms, 675 k-points): 19 s on 4 vCPUs (Intel Xeon).", "r²SCAN single point (4 atoms, 675 k-points): 6 s on 4 vCPUs (AMD EPYC).", "Together these used 1.7 vCPU-minutes."]}}